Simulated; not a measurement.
{"formula": "La2Pt6GaSi", "space_group": "Pmmn", "property": "optical response and colour of a metal", "method": {"name": "r²SCAN", "program": "dft", "known_error": "In our tests on 21 metals, its reflectance near 633 nm missed the measured one by 4 percentage points in the median, but by 19 to 28 in copper, TiN and AuAl₂, and in an earlier test by 38 in VN."}, "notes": ["The spectrum is that of independent particles, without local fields or spin–orbit coupling. The free electrons' damping isn't calculated, but taken as 0.1 eV. The transitions between bands are smeared by 0.1 eV, and their lifetimes, which would smooth peaks and dips, are left out.", "A reflectance is a flat surface's at normal incidence, and the colour is that of its mirror reflection in daylight. They and ε are means over polarisations. The film is free-standing and has that mean ε, and the sunlight is AM1.5G. The sphere is far smaller than the wavelength, and a value for a range is a mean over photon energy.", "r²SCAN misplaces the f levels of La, so the transitions from or to them are unreliable.", "The lowest plasmon is taken as the first energy at which ε₁ rises through zero with an ε₂ under 2, or under 5 if that zero is sharp. The strongest peak of energy loss can lie far higher. Over 8 eV ε₁ often grazes zero, so the plasmon can be many eV wide, and another zero could have counted. Its energy hasn't been tested against measurement."], "structure": {"origin_choice": 2, "cell": {"a": 5.557, "b": 8.691, "c": 8.251}, "sites": [["La", "4e", 0.25, 0.5049, 0.224], ["Pt", "4e", 0.25, 0.5009, 0.6087], ["Pt", "4f", 0, 0.25, 0.0204], ["Pt", "4f", 0.0016, 0.25, 0.502], ["Ga", "2a", 0.25, 0.25, 0.7679], ["Si", "2b", 0.25, 0.75, 0.7443]], "relaxed_in": "r²SCAN", "starting_structure": "a calculated one from the Alexandria database"}, "values": {"unscreened_plasma_energy_of_free_electrons_eV": 3.54, "least_unscreened_plasma_energy_over_polarisations_eV": 3.2, "polarisation_of_plasmon_and_onset": "along c", "lowest_plasmon_eV": 12.12, "interband_onset_eV": null, "reflectance_percent": {"450 nm": 49, "550 nm": 53, "633 nm": 54, "650 nm": 55}, "permittivity_at_633_nm": {"ε1": -1.2, "ε2": 19}, "interband_ε2": {"0.5 eV": 82, "0.75 eV": 44, "1 eV": 28, "1.25 eV": 21, "1.5 eV": 22, "2 eV": 18, "3 eV": 11, "5 eV": 7.3}, "plasmonic_quality_−ε1/ε2_at_633_nm": 0.06, "colour_CIELAB": {"L*": 78, "a*": -1, "b*": 4, "C*": 4}, "sunlight_absorbed_by_an_opaque_piece_percent": 42, "daylight_through_a_10_nm_film_percent": 26, "width_of_hyperbolic_range_eV": 0.0, "absorption_of_a_small_sphere_in_water_um2_per_um3": {"400 to 700 nm": 18, "700 to 1350 nm": 5.9}, "mean_interband_ε2_from_800_to_2500_nm": 35}, "ground_state": {"method": "r²SCAN", "program": "dft", "energy_above_hull_meV_per_atom": 28, "magnetic_order": "none"}, "notes_on_the_results": {"notes": ["The free electrons' plasma energy is 3.54 eV (3.7 along a, 3.2 along b and 3.7 along c). The plasmon is given for light polarised along c, where the crystal conducts best. That polarisation's ε₁ first rises through zero at 2.84 eV, but with an ε₂ of 11 that is too damped to count as a plasmon. The lowest zero that is sharp, or has little loss, is the plasmon at 12.12 eV.", "For light polarised along c, the ε₂ of the transitions between bands is already over 1 at 0.3 eV, the lowest energy that is looked at, so no onset is given. A clear window, in which it stays under 1 just above the plasmon, is looked for only where the plasmon lies under 5 eV.", "At 633 nm, by axis, ε is 3.4 + 24i along a, −4.0 + 17i along b and −2.9 + 15i along c. Depending on the polarisation, it reflects 54% along a, 56% along b and 53% along c, a contrast of 3 points.", "The absorption of a small sphere of it in water has no strong, clear peak between 0.5 and 5 eV, but rises to 70 μm² per μm³ by 5 eV. The sphere's plasmon needs ε₁ near −3.5 and a small ε₂.", "From 2.84 eV to 4.55 eV, ε₁ is negative for one polarisation and positive for another, and that is the widest of several such stretches. But to count as hyperbolic it has to be larger in size than ε₂ in both, and no such range is 0.05 eV wide. Within that stretch it comes nearest at 3.76 eV, where ε is −2.8 + 11i along a, 2.5 + 9.7i along b and 1.5 + 10i along c."]}, "run_times": {"this_property": ["r²SCAN single point with independent-particle optics (20 atoms, 144 k-points, 72-point k-mesh for the optics, 370 bands, k·p interpolation between the k-points): 2.8 min on 16 vCPUs (Intel Xeon)."]}}